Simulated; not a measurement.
{"formula": "Cu2HgSiTe2S2", "space_group": "C2", "property": "point defect", "of": {"defect": "Li on Hg's site"}, "method": {"name": "HSE06 supercell at one k-point, with the atoms held where r²SCAN left them after a search in PBEsol, and corrected for its size", "program": "VASP 6.6.1, with our DFT code for the band gap and the permittivities, and pydefect 0.10.1 for the correction"}, "notes": ["Charges from +1 to −1 were calculated, in a supercell of 48 atoms whose images lie 10.8 Å apart. There, at one mean-value k-point, away from Γ, VASP relaxed eight defect structures with PBEsol, and then, with r²SCAN, the best at each charge that the defect held. A relaxation stops, often at its first step in the second functional, once it is predicted to gain under 4 meV more in the first or 8 meV in the second, and that gain is counted. One that runs out of steps may have up to 50 meV left. The size correction (after Kumagai and Oba) uses a static permittivity of 12.1 to 15.4 by axis, from our DFT code's perturbation theory with r²SCAN. That functional gives this crystal a direct gap of only 0.39 eV, so the permittivity is a rough one, from a coarse k-mesh that avoids the points of high symmetry.", "Only the nearest neighbours are listed, so longer bonds may be left out.", "A shallow level's depth isn't the hybrid's own, since the model takes its mass and permittivity from the study in r²SCAN.", "The remaining notes are on the crystal's structure and ground state.", "r²SCAN puts Cu's and Ag's filled d levels too high, so such a compound's gap is typically 0.6 to 1.1 eV too narrow, and can close."], "caution": "Some of these results are doubtful; see the notes after them.", "structure": {"cell": {"a": 12.314, "b": 5.816, "c": 5.8, "beta": 116.01}, "sites": [["Cu", "4c", 0.2499, 0, 0.3033], ["Hg", "2a", 0, 0.5007, 0], ["Si", "2b", 0, 0.0482, 0.5], ["Te", "4c", 0.1412, 0.7927, 0.861], ["S", "4c", 0.1261, 0.2376, 0.4032]], "relaxed_in": "r²SCAN", "starting_structure": "a calculated one from the Open Quantum Materials Database"}, "values": {"host_band_gap_eV": 1.01, "stable_charges": [0, -1], "transition_levels": [{"charges": "0/-1", "above_valence_band_eV": 0.02, "below_conduction_band_eV": 0.99, "kind": "shallow acceptor"}]}, "ground_state": {"method": "r²SCAN", "program": "our DFT code", "energy_above_hull_meV_per_atom": 76, "magnetic_order": "none"}, "notes_on_the_results": {"notes": ["VASP then ran HSE06 on two of the defect's structures and on the perfect cell, with the atoms held. Those are the states that were stable in r²SCAN or might become so, and the hybrid hasn't tested any other charge. The valence-band top is the perfect cell's highest level, moved by r²SCAN's step from its k-point to the true top, and the gap of 1.0 eV is HSE06's by our DFT code. These values leave out spin–orbit coupling, which narrows the ground state's gap by 0.04 eV.", "As the Fermi level rises through the gap, the defect's charge goes from 0 to −1. (0/−1) is shallow: no deeper state of its hole was found, and a hydrogen-like model with a calculated band mass of 0.34 free-electron masses binds it by roughly 0.023 eV. No positive state was found to be stable in the gap.", "Counting from the valence-band top, the study from r²SCAN's energies, in the same gap, has (0/−1) shallow, about 0.023 eV from the valence-band top by a hydrogen-like model.", "At a charge of −1, it has 2 S at 2.49 Å and 2 Te at 2.81 Å, where Hg had 2 S at 2.65 Å and 2 Te at 2.79 Å, and lies 0.3 Å off the site.", "In HSE06 some of the charge is in a band at a charge of 0, so that state is left out.", "These further numbers aren't settled. A state at a charge of 0 isn't counted, since some of the charge is in a band. If it is counted, then by HSE06's own states, at 0 and −1, (0/−1) lies 0.04 eV above the valence-band top. The energy of so spread a hole depends on the cell. At its one k-point, the perfect crystal's highest filled level lies 0.27 eV below the valence-band top, and the hole gains up to 0.12 eV by exchange with itself."], "on_the_method": {"known_error": "Only two deep acceptors' levels were checked, which were 0.06 and 0.13 eV deeper than measured."}}, "run_times": {"this_property": ["Our DFT code, r²SCAN single point (8 atoms, 48 k-points): 9 s on 4 vCPUs (AMD EPYC).", "Our DFT code, HSE06 single point with band energies (8 atoms, 75 k-points, bands at 2 k-points): 3.2 min on 16 vCPUs (Intel Xeon).", "Our DFT code, r²SCAN single point with band energies (8 atoms, 5×5×5 k-mesh, bands at 4 k-points): 17 s on 4 vCPUs (AMD EPYC).", "Our DFT code, r²SCAN DFPT permittivity and Born charges with their ground state (8 atoms, 50 k-points): 2.5 min on 16 vCPUs (AMD EPYC).", "Our DFT code, r²SCAN DFPT Γ-point phonons with their ground state (8 atoms, 50 k-points): 13 min on 16 vCPUs (Intel Xeon).", "pydefect, finite-size charge corrections, 8 runs: 2 to 3 s each on 4 vCPUs (AMD EPYC), summing to 21 s.", "Its runs, timed or not, include those on the perfect crystal, and the semilocal search for the defect's structures."]}}